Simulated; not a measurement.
{"formula": "IrS2", "space_group": "Pnma", "property": "lattice thermal conductivity", "of": {"temperature_K": 300}, "method": {"name": "the phonons' Boltzmann equation with three-phonon, four-phonon and isotope scattering, and wave-like tunnelling between branches, on forces from r²SCAN", "program": "The DFT code, phono3py 4.13 and FourPhonon 1.3, with our own scripts for the force constants", "known_error": "In our test of r²SCAN near 300 K on 44 crystals that are bonded in three dimensions, it lay typically 13% above single crystals' measured values and 50% above polycrystals', and one in ten was off by a factor of 2."}, "notes": ["The conductivity is a mean over directions, for the perfect lattice as it is at 0 K, whether or not that survives to this temperature.", "The force constants were fitted to the forces in 58 randomly displaced supercells, with Born charges found by perturbation theory with r²SCAN.", "The strongest bonds set the cubic forces' share, which says little of a loosely held atom.", "The carriers' medians are weighted by the heat that each mode carries, and that of the free path needn't be the product of the other two. These medians follow whichever modes still carry the heat, so more scattering can raise them.", "The carriers' speed along a direction is only its part that way, and the figures that name no direction are of the mean.", "Branches are counted from the lowest at each wavevector.", "The phonons' mesh has 273 wavevectors, and a listed mode's share of the heat is that of all its equivalent wavevectors together. The modes nearest Γ also stand for the longer waves that the mesh misses, so their shares, and those of the lowest frequencies, depend on the mesh.", "Tunnelling between branches is in the conductivity, and is left out of the shares of the heat and of the medians.", "The grains' walls are taken to scatter every phonon. The values by axis within one grain have the bulk crystal's tunnelling.", "An element's sites are numbered in the order in which the structure lists them.", "Wavevectors q are in the reciprocal axes of the conventional cell.", "The values leave out spin–orbit coupling."], "caution": "The crystal's structure or ground state is in some doubt; see the notes after the results.", "values": {"conductivity_W_per_m_K": 25, "conductivity_by_axis_W_per_m_K": {"a": 13, "b": 46, "c": 16}, "isotopically_pure_conductivity_W_per_m_K": 25, "conductivity_in_100_nm_grains_W_per_m_K": 12, "conductivity_by_axis_within_one_100_nm_grain_W_per_m_K": {"a": 5.2, "b": 24, "c": 6.5}, "frequency_below_which_heat_is_carried_in_100_nm_grains_cm-1": {"50%": 100, "90%": 160}, "percent_of_heat_by_the_lowest_three_branches_in_100_nm_grains": 31, "lattice_thermal_diffusivity_mm2_per_s": 12, "isochoric_heat_capacity_MJ_per_m3_K": 2.1, "heat_carriers": {"median_free_path_nm": 120, "median_speed_km_per_s": 2.7, "median_lifetime_ps": 40, "percent_of_heat_capacity_that_carries_half_the_heat": 2.2}, "heat_carriers_along_the_best_direction": {"median_speed_km_per_s": 2.2, "median_lifetime_ps": 34, "percent_of_heat_capacity_that_carries_half_the_heat": 2.6}, "heat_carriers_along_the_worst_direction": {"median_speed_km_per_s": 2.2, "median_lifetime_ps": 55, "percent_of_heat_capacity_that_carries_half_the_heat": 0.36}, "frequency_below_which_heat_is_carried_cm-1": {"50%": 79, "90%": 140}, "percent_of_heat_by_frequency_cm-1": {"0 to 20": 4, "20 to 40": 13, "40 to 60": 20, "60 to 80": 14, "80 to 100": 17, "100 to 120": 13, "120 to 140": 9, "140 to 160": 5, "160 to 180": 2, "over 180": 3}, "percent_of_heat_by_branch": {"1": 17, "2": 13, "3": 14, "4": 8, "5": 11, "6": 6, "7 to 72": 31}, "modes_that_carry_the_most_heat": [{"branch": 5, "at": "q = (1/3, 1/13, 0)", "equivalent_wavevectors": 4, "frequency_cm-1": 51, "speed_km_per_s": 5.2, "lifetime_ps": 93, "percent_of_heat": 2.5}, {"branch": 3, "at": "q = (0, 1/13, 0)", "equivalent_wavevectors": 2, "frequency_cm-1": 41, "speed_km_per_s": 5.6, "lifetime_ps": 110, "percent_of_heat": 2.1}, {"branch": 1, "at": "q = (1/3, 1/13, 0)", "equivalent_wavevectors": 4, "frequency_cm-1": 26, "speed_km_per_s": 3.0, "lifetime_ps": 210, "percent_of_heat": 1.9}, {"branch": 5, "at": "q = (1/3, 1/13, 1/7)", "equivalent_wavevectors": 8, "frequency_cm-1": 63, "speed_km_per_s": 4.6, "lifetime_ps": 46, "percent_of_heat": 1.8}, {"branch": 3, "at": "q = (1/3, 0, 0)", "equivalent_wavevectors": 2, "frequency_cm-1": 28, "speed_km_per_s": 4.4, "lifetime_ps": 200, "percent_of_heat": 1.7}, {"branch": 1, "at": "q = (1/3, 1/13, 1/7)", "equivalent_wavevectors": 8, "frequency_cm-1": 36, "speed_km_per_s": 3.0, "lifetime_ps": 86, "percent_of_heat": 1.5}, {"branch": 1, "at": "q = (1/3, 0, 0)", "equivalent_wavevectors": 2, "frequency_cm-1": 17, "speed_km_per_s": 3.1, "lifetime_ps": 350, "percent_of_heat": 1.5}, {"branch": 1, "at": "q = (0, 1/13, 0)", "equivalent_wavevectors": 2, "frequency_cm-1": 20, "speed_km_per_s": 2.9, "lifetime_ps": 300, "percent_of_heat": 1.4}], "heat_capacity_weighted_anharmonic_linewidth_percent_of_frequency": 0.37, "cubic_forces_at_classical_thermal_displacements_percent_of_harmonic": 11, "four_phonon_percent_of_heat_carrying_phonons_scattering": 2, "tunnelling_percent_of_conductivity": 1}, "structure": {"cell": {"a": 19.949, "b": 3.58, "c": 5.655}, "sites": [["Ir", "4c", 0.0773, 0.25, 0.0733], ["Ir", "4c", 0.3038, 0.25, 0.0588], ["S", "4c", 0.1237, 0.25, 0.4531], ["S", "4c", 0.2633, 0.25, 0.6792], ["S", "4c", 0.3591, 0.25, 0.4366], ["S", "4c", 0.4914, 0.25, 0.723]], "relaxed_in": "r²SCAN", "starting_structure": "a measured one from the Crystallography Open Database"}, "ground_state": {"method": "r²SCAN", "program": "dft", "energy_above_hull_meV_per_atom": 0, "magnetic_order": "none"}, "notes_on_the_results": {"notes": ["The conductivity would be 3% higher without four-phonon scattering, and 4% lower in the relaxation-time approximation.", "Our own correction for the longest sound waves, which phono3py's mesh samples poorly, gives 10% of the conductivity.", "By the fitted force constants, the lowest optical mode at Γ is 43 cm⁻¹, moving the atoms mostly along b, with 76% of its kinetic energy on Ir (61% on Ir2 and 14% on Ir1) and 24% on S; and the lowest mode of the waves that double the cell, at q = (1/2, 0, 0), is 26 cm⁻¹, moving the atoms mostly along b, with 75% of its kinetic energy on Ir (42% on Ir2 and 33% on Ir1) and 25% on S. Under 40 cm⁻¹ the fit can be off by tens of cm⁻¹, and can hide a weak instability.", "A separate calculation of its harmonic spectrum, by frozen waves, found no imaginary mode at its own wavevectors.", "The remaining notes are on the crystal's structure and ground state.", "Only estimates put some other structures of this formula higher, so one may still be lower. They rest partly on stored DFT results in the DFT code's r²SCAN, and partly on a structure that a learned potential relaxed, and DFT didn't.", "At its size, the gap in r²SCAN is typically 20 to 40% too narrow, by our tests, and can be under half the real one."]}, "run_times": {"this_property": ["Drawing of randomly displaced supercells: 3 s on 4 vCPUs (AMD EPYC).", "r²SCAN single point, 62 runs: from 13 s (72 atoms, 5 k-points) to 1.8 min (120 atoms, 16 k-points) on 16 vCPUs, summing to 32 min.", "r²SCAN DFPT permittivity and Born charges with their ground state (24 atoms, 96 k-points, further k-points of its own for the field's response): 1.8 min on 16 vCPUs (AMD EPYC).", "phono3py and FourPhonon, phonon Boltzmann transport with three-phonon scattering and randomly sampled four-phonon processes, after a fit of force constants to given forces (24 atoms, 273 three-phonon q-points): 5.0 min on 16 vCPUs (Intel Xeon).", "Together these used 10 vCPU-hours."]}}